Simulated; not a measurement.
{"formula": "Pd3AgB", "space_group": "Pm-3m", "property": "optical response and colour of a metal", "method": {"name": "r²SCAN", "program": "dft", "known_error": "In our tests on 21 metals, its reflectance near 633 nm missed the measured one by 4 percentage points in the median, but by 19 to 28 in copper, TiN and AuAl₂, and in an earlier test by 38 in VN."}, "notes": ["The spectrum is that of independent particles, without local fields or spin–orbit coupling. The free electrons' damping isn't calculated, but taken as 0.1 eV. The transitions between bands are smeared by 0.1 eV, and their lifetimes, which would smooth peaks and dips, are left out.", "A reflectance is a flat surface's at normal incidence, and the colour is that of its mirror reflection in daylight. They and ε are means over polarisations. The film is free-standing and has that mean ε, and the sunlight is AM1.5G. The sphere is far smaller than the wavelength, and a value for a range is a mean over photon energy.", "r²SCAN puts the filled d bands of Ag too high, so any transitions from them begin too low, in a true metal by some tenths of an eV.", "The lowest plasmon is taken as the first energy at which ε₁ rises through zero with an ε₂ under 2, or under 5 if that zero is sharp. The strongest peak of energy loss can lie far higher. Over 8 eV ε₁ often grazes zero, so the plasmon can be many eV wide, and another zero could have counted. Its energy hasn't been tested against measurement."], "values": {"unscreened_plasma_energy_of_free_electrons_eV": 2.94, "lowest_plasmon_eV": 23.0, "interband_onset_eV": null, "reflectance_percent": {"450 nm": 60, "550 nm": 67, "633 nm": 66, "650 nm": 65}, "permittivity_at_633_nm": {"ε1": -8.9, "ε2": 32}, "interband_ε2": {"0.5 eV": 35, "0.75 eV": 37, "1 eV": 50, "1.25 eV": 42, "1.5 eV": 34, "2 eV": 31, "3 eV": 7.6, "5 eV": 4.0}, "plasmonic_quality_−ε1/ε2_at_633_nm": 0.27, "colour_CIELAB": {"L*": 85, "a*": -1, "b*": 6, "C*": 6}, "sunlight_absorbed_by_an_opaque_piece_percent": 38, "daylight_through_a_10_nm_film_percent": 21, "absorption_of_a_small_sphere_in_water_um2_per_um3": {"400 to 700 nm": 19, "700 to 1350 nm": 3.6}, "mean_interband_ε2_from_800_to_2500_nm": 41}, "structure": {"cell": {"a": 4.157}, "sites": [["Pd", "3c", 0, 0.5, 0.5], ["Ag", "1a", 0, 0, 0], ["B", "1b", 0.5, 0.5, 0.5]], "relaxed_in": "r²SCAN", "starting_structure": "a calculated one from the Alexandria database"}, "ground_state": {"method": "r²SCAN", "program": "dft", "energy_above_hull_meV_per_atom": 40, "magnetic_order": "none"}, "notes_on_the_results": {"notes": ["The mean ε₁ first rises through zero at 0.35 eV, but with an ε₂ of 37 that is too damped to count as a plasmon. The lowest zero that is sharp, or has little loss, is the plasmon at 23.00 eV.", "Up to 8 eV, the mean ε₂ of the transitions between bands has local peaks of 50 at 1.0 eV, 8.9 at 4.2 eV, 4.6 at 6.4 eV and 5.4 at 7.1 eV. It is already over 1 at 0.3 eV, the lowest energy that is looked at, so no onset is given. A clear window, in which it stays under 1 just above the plasmon, is looked for only where the plasmon lies under 5 eV.", "Between 0.5 and 5 eV, a small sphere of it in water absorbs with its most prominent peak at 4.56 eV, where its cross-section for each volume is 95 μm² per μm³ and ε is −1.9 + 4.6i. The sphere's plasmon needs ε₁ near −3.5 and a small ε₂."]}, "run_times": {"this_property": ["r²SCAN single point with independent-particle optics (5 atoms, 864 k-points, 78 bands, k·p interpolation between the k-points): 29 s on 4 vCPUs (AMD EPYC)."]}}